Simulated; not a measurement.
{"formula": "C2H6CdO6", "space_group": "P2_1/c", "property": "surface energy and band edges", "of": {"face": "(1 0 0)", "terminations": ["H, with O at 0.25 Å and H at 0.35 Å beneath it as cut", "HO2, with C at 0.52 Å beneath it as cut"]}, "method": {"name": "r²SCAN+rVV10 on a slab, with HSE06 for the band edges that are marked so", "program": "dft", "known_error": "In our tests on ten faces, ionisation energies were on average 0.4 eV off in HSE06 and 0.8 in r²SCAN, and up to 1.1 and 1.7 too low (MgO), and seven faces' affinities 0.3 and 0.4 eV off on average, and up to 0.9 and 1.2; the surface energy is untested."}, "notes": ["The band edges are the crystal's own, and leave out the face's states in the gap, which either side may hold.", "The cut breaks 2.9 Cd–O (2.29 Å) bonds per nm², besides 5.7 H···O (1.73 to 1.77 Å) hydrogen bonds, for the two new faces together.", "The slab's two sides differ, so its energy and stress are their means, and any pair of numbers is in the order of the terminations.", "The slab is bare and stoichiometric. A learned potential (PET-OMat) chose its cut and starting positions, from which r²SCAN+rVV10 relaxed it, with its middle held. A reconstruction may have been missed.", "The remaining notes are on the crystal's structure and ground state.", "The gap in r²SCAN+rVV10 is typically 20 to 30% too narrow, by our tests."], "values": {"mean_surface_energy_J_per_m2": 0.33, "ionisation_energy_eV": [6.66, 7.42], "electron_affinity_eV": [1.43, 2.19], "ionisation_energy_hse06_eV": [7.52, 8.28], "electron_affinity_hse06_eV": [0.97, 1.73], "filled_surface_states_above_valence_top_eV": 0.34, "empty_surface_states_below_conduction_bottom_eV": 0.23, "mean_tensile_surface_stress_averaged_over_directions_N_per_m": 0.1, "outer_atoms_move_out_from_slab_middle_A": [{"H": 0.01}, {"H": 0.16, "O": {"least": -0.02, "greatest": 0.11}}]}, "structure": {"cell": {"a": 8.921, "b": 7.208, "c": 9.662, "beta": 97.39}, "sites": [["Cd", "2a", 0, 0, 0], ["Cd", "2d", 0.5, 0, 0.5], ["H", "4e", 0.0493, 0.1508, 0.2792], ["H", "4e", 0.1679, 0.0402, 0.6253], ["H", "4e", 0.2095, 0.1002, 0.2335], ["H", "4e", 0.2606, 0.6323, 0.4482], ["H", "4e", 0.3, 0.0783, 0.9763], ["H", "4e", 0.4157, 0.7655, 0.7539], ["C", "4e", 0.1647, 0.5977, 0.076], ["C", "4e", 0.4744, 0.1774, 0.2012], ["O", "4e", 0.0545, 0.7012, 0.0909], ["O", "4e", 0.1061, 0.1378, 0.1987], ["O", "4e", 0.2309, 0.5051, 0.4182], ["O", "4e", 0.2716, 0.6425, 0.0085], ["O", "4e", 0.4069, 0.0702, 0.275], ["O", "4e", 0.4228, 0.2242, 0.0786]], "relaxed_in": "r²SCAN+rVV10", "starting_structure": "a calculated one from the Materials Project", "slab": {"atoms": 180, "thickness_A": 26.5, "surface_cell": {"a": 7.21, "b": 9.66, "gamma": 90.0}}}, "ground_state": {"method": "r²SCAN+rVV10", "program": "dft", "energy_above_hull_meV_per_atom": 91, "magnetic_order": "none"}, "run_times": {"this_property": ["The learned potential PET-OMat, first guess at the structure, which DFT may not use (60 atoms): 15 s on 4 vCPUs (Intel Xeon).", "The learned potential PET-OMat, screening and relaxations of candidate slabs, 4 runs: from 9.8 min (at most 128 atoms, 1 face) to 22 min (at most 200 atoms, 5 faces) on 16 vCPUs, summing to 61 min.", "r²SCAN+rVV10 relaxation in a fixed cell, 7 runs (cell with vacuum): from 57 s (120 atoms, 6 k-points, 9 steps) to 2.9 min (120 atoms, 4 k-points, 25 steps) on 16 vCPUs, summing to 12 min.", "r²SCAN+rVV10 single point, 14 runs: from 8 s (60 atoms, 3×3×3 k-mesh) to 66 s (180 atoms, 9 k-points, cell with vacuum) on 16 vCPUs, summing to 7.7 min.", "r²SCAN+rVV10 single point with band energies, 5 runs: from 7 s (60 atoms, 12 k-points, bands at 1 k-point) to 5.8 min (180 atoms, 9 k-points, bands at 16 k-points, cell with vacuum) on 16 vCPUs, summing to 10 min.", "HSE06 single point with band energies (60 atoms, 12 k-points, bands at 3 k-points): 34 s on 16 vCPUs (AMD EPYC).", "HSE06 single point, 3 runs (120 atoms, 4 k-points, cell with vacuum): 94 s to 1.7 min each on 16 vCPUs (AMD EPYC), summing to 4.9 min.", "Together these used 26 vCPU-hours.", "These runs were for 4 cuts of its faces together."]}}